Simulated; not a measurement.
{"formula": "Rb4RuO4", "space_group": "I4/m", "property": "magnetic ordering temperature, exchange couplings and magnons", "method": {"name": "r²SCAN fit to collinear orders' energies, with a classical Monte Carlo", "program": "The DFT code and UppASD 6.0.2", "known_error": "On insulators in our tests, it came within a quarter of the measured ordering temperature for 8 of 17, and was mostly too high."}, "notes": ["These values belong to the calculated collinear order, which may well not be the real one, and another order would have others.", "The couplings are from the energies of collinear orders, with the relaxed crystal held. 12 runs were made, in cells of up to 36 atoms. The k-meshes have 24 to 72 points.", "The model leaves out anisotropy, which can hold a collinear order against a small gain.", "The Curie–Weiss temperature is much rougher than an ordering temperature, and can have the wrong sign where couplings compete.", "A coupling's neighbours are the number of such pairs that an atom of its first site has, on average.", "With the same couplings, quantum spins S would have mean-field and Curie–Weiss temperatures (S + 1)/S times as large as these classical ones.", "The remaining notes are on the crystal's structure and ground state.", "r²SCAN can choose the wrong magnetic order, or give one to a crystal that really has none."], "caution": "Some of these results are doubtful; see the notes after them.", "values": {"neel_temperature_K": null, "mean_field_temperature_K": null, "curie_weiss_temperature_K": -21, "model_keeps_the_order": false, "magnon_bandwidth_meV": null, "mean_spins_with_what_they_induce_μB": {"Ru": 2.0}, "chief_couplings": [{"pair": "Ru–Ru", "distance_Å": 5.65, "neighbours": 2, "spins": "opposed", "J_meV": -2.61}, {"pair": "Ru–Ru", "distance_Å": 6.41, "neighbours": 8, "spins": "half opposed", "J_meV": -0.01}, {"pair": "Ru–Ru", "distance_Å": 8.14, "neighbours": 4, "spins": "half opposed", "J_meV": -0.03}]}, "structure": {"cell": {"a": 8.136, "c": 5.655}, "sites": [["Rb", "8h", 0.2059, 0.4034, 0], ["Ru", "2a", 0, 0, 0], ["O", "8h", 0.0703, 0.7776, 0]], "relaxed_in": "r²SCAN", "starting_structure": "a calculated one from the Alexandria database"}, "ground_state": {"method": "r²SCAN", "program": "dft", "energy_above_hull_meV_per_atom": 0, "magnetic_order": "antiferromagnetic"}, "notes_on_the_results": {"notes": ["They are fitted to E = −Σ J e·e over pairs of unit vectors, so a positive J favours parallel spins. There are 3 couplings, out to 8.1 Å, which take in those of longer bonds. The fit misses the energies by 0.00 meV per spin, where those energies span 5.4 meV per spin.", "All of one atom's couplings add up to: Ru +5.21 meV. In such a sum each counts as positive where it favours this order. In the model, parallel spins lie 5.3 meV per spin above this order, with the structure held.", "Cooled in UppASD, the model ends in a spiral or canted state, 0.06 meV per spin below this order. That gain is 2.2% of the cooled state's energy. In that state the Ru–Ru pairs at 6.41 Å that are opposed in this order have a mean cosine of 0.00, and the Ru–Ru pairs at 8.14 Å that are parallel in this order have a mean cosine of −1.00.", "In a classical Monte Carlo (UppASD) the cooled state orders at 4.2 K, against 21 K in mean field. Since that state isn't the collinear order that was calculated, neither of its temperatures is given as a value.", "The remaining notes are on the crystal's structure and ground state.", "Without a U, the gap in r²SCAN of a compound with moments on an open d shell can be several times too narrow.", "The ground state leaves out spin–orbit coupling, which is strong on Ru, and can change or remove the moments, and with them the order and any gap."]}, "run_times": {"this_property": ["r²SCAN single point, 10 runs (spin-polarised): from 6 s (18 atoms, 48 k-points) to 33 s (36 atoms, 36 k-points) on 16 vCPUs, summing to 2.4 min.", "r²SCAN single point, 2 runs (18 atoms, 48 k-points, spin-polarised): 20 to 37 s each on 4 vCPUs (Intel Xeon).", "UppASD, classical Heisenberg Monte Carlo temperature scan with the model's ground state (2 spins and 14 couplings per cell, supercells of some thousands of spins): 19 s on 16 vCPUs (AMD EPYC).", "Together these used 48 vCPU-minutes."]}}